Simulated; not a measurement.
{"formula": "In2Bi3", "space_group": "P1", "property": "Bader charges", "method": {"name": "r²SCAN+rVV10, with Bader's analysis of the density", "program": "our DFT code", "known_error": "In our tests on over 100 crystals, our DFT code's and VASP's mean charges of an element differed by 0.01 e in the median, and by about 0.3 e at most, in perchlorates, where our DFT code's match a calculation with all the electrons."}, "notes": ["A Bader charge is not an oxidation state: in a salt it's usually smaller, and in an alloy it also counts how the atoms share the space.", "Our own script averages the atoms' charges, and gives any maximum of the density on a bond between two like atoms of a non-metal or metalloid to those atoms.", "Electrons between the atoms, as in an electride, count as an atom's unless the density has a maximum there.", "The values leave out spin–orbit coupling."], "structure": {"cell": {"a": 7.029, "b": 6.887, "c": 8.133, "alpha": 103.12, "beta": 103.87, "gamma": 116.83}, "sites": [["In", "1a", 0, 0, 0], ["In", "1a", 0.0287, 0.893, 0.4917], ["In", "1a", 0.1758, 0.5415, 0.7837], ["In", "1a", 0.6429, 0.1463, 0.2775], ["Bi", "1a", 0.1789, 0.7069, 0.2005], ["Bi", "1a", 0.1778, 0.3627, 0.3904], ["Bi", "1a", 0.4259, 0.113, 0.8863], ["Bi", "1a", 0.6092, 0.6437, 0.0788], ["Bi", "1a", 0.702, 0.5184, 0.6037], ["Bi", "1a", 0.7394, 0.0564, 0.6757]], "relaxed_in": "r²SCAN+rVV10", "starting_structure": "a calculated one from the Alexandria database"}, "values": {"mean_charges_e": {"In": 0.27, "Bi": -0.18}, "mean_basin_volumes_Å3": {"In": 26.5, "Bi": 34.7}}, "ground_state": {"method": "r²SCAN+rVV10", "program": "our DFT code", "energy_above_hull_meV_per_atom": 114, "magnetic_order": "none"}, "notes_on_the_results": {"notes": ["The remaining notes are on the crystal's structure and ground state.", "The crystal's structure is within 0.1 Å of space group Cc."]}, "run_times": {"this_property": ["Our DFT code, r²SCAN+rVV10 single point with Bader charges (10 atoms, 294 k-points): 66 s on 16 vCPUs (Intel Xeon)."]}}